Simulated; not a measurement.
{"title": "The resistivity that dilute Li adds to Al", "method": "Plane-wave PAW DFT in our DFT code, at 570 eV with a Fermi–Dirac smearing of 0.1 eV. In a small cell of 64 sites, r²SCAN relaxed each defect from one or more shaken starts with no symmetry, and the lowest end was searched for lower electronic and magnetic states in each functional but LAK, which is run without spin, and only where r²SCAN finds no moment. A moment that gains under 0.01 eV is dropped. That form, and up to two within 0.2 eV of it, were then relaxed with their symmetry held in a large cell of 216 sites at the crystal's own lattice, which chose between them. The resistivity is that of a lone defect in the infinite metal, to all orders in the large cell's self-consistent potential (on 4×4×4 k-points), and is averaged over its equivalent sites and orientations. One at.% is one defect for each 100 of the crystal's atoms. PBEsol, RPBE and LAK take the same structure, scaled to their own volume of the crystal. It's the cold, dilute limit, with no phonons, clusters or Kondo effect, and with no spin–orbit coupling unless that is named.", "our tests": "In our r²SCAN tests on about ten symmetric defects in six good metals, a denser mesh or a smearing of 0.04 eV changed the resistivity by at most 2%, and a cell of half the size by at most 4% (or 5% for one very weak scatterer). On 28 impurities' places, about twice as many fresh starts of the same kinds found nothing lower by more than about 0.01 eV, but other kinds of start often did. The functionals' spread is no bound on the error. Where H, B, C, N, O, F, P, S, Cl or Ar stands for a host atom, it was also searched from farther off that site. That found a lower form or pair at about one site in five, as their records say. Other guests had that search only in a few roomy hosts. About 600 of the searched sites also had a wider search in VASP, which led to a still lower form or pair at about 4% of them, so some of the rest probably have one too.", "lab check": "This method passed its lab check on elemental metals. The main method differed from the measured residual resistivities of 67 solutes and vacancies, in 12 elemental metals, by 30% on average, where our limit for passing is 35%. The 6 vacancies were off by a factor of 1.6 on average (5 too high), and the 12 solutes in cobalt by a factor of 1.6 on average (11 too low). The worst was a magnetic solute, too low by a factor of 4.9 in r²SCAN, but within a quarter in three other functionals. The main method differed from 6 less certain values, among them Ru's only two, by a factor of 2.3 on average. We found no measurement for Rh, Ir or a compound.", "host": {"formula": "Al", "structure": "fcc", "space group": "Fm-3m (225)", "a, b and c in r²SCAN, Å": [3.995, 3.995, 3.995]}, "defects": [{"defect": "Li on the Al site", "the added resistivity in the dilute limit, in µΩ·cm per at.%, as a mean over directions": {"r²SCAN": 0.821, "PBEsol": 0.81, "RPBE": 0.82, "LAK": 0.775}, "the methods' range, as % of their mean": 6, "that resistivity from the small cell, in r²SCAN": {"relaxed": 0.811, "with the host's atoms left on their sites": 0.853}, "the relaxed defect, in r²SCAN": {"nearest atoms' distances from it, Å (and those of their sites in the perfect crystal)": ["12 Al at 2.82 (2.83)"], "largest move of a host atom, Å": 0.01, "swelling of the crystal at a fixed number of sites, Å³, from the stress": 0.1}, "search": {"starts": 1}}], "series": ["The resistivity of Li in place of an atom in conductors for wiring", "The resistivity of foreign atoms on the Al site of Al"], "structures, in r²SCAN": {"crystal": {"primitive vectors, Å": [[0.0, 1.9977, 1.9977], [1.9977, 0.0, 1.9977], [1.9977, 1.9977, 0.0]], "atoms, Å": ["Al 0 0 0"], "supercell, in primitive vectors": [[6, 0, 0], [0, 6, 0], [0, 0, 6]]}, "Li on the Al site": {"place in the crystal, Å": [0.0, 0.0, 0.0], "nearest atoms, from there": ["Li 0 0 0", "Al 1.993 1.993 0", "Al -1.993 -1.993 0", "Al 1.993 0 1.993", "Al 0 -1.993 1.993", "Al -1.993 0 -1.993", "Al 0 1.993 -1.993", "Al 0 1.993 1.993", "Al -1.993 0 1.993", "Al -1.993 1.993 0", "Al 0 -1.993 -1.993", "Al 1.993 0 -1.993", "Al 1.993 -1.993 0", "Al 0 0 4.001", "Al 0 4.001 0", "Al -4.001 0 0", "Al 4.001 0 0", "Al 0 -4.001 0", "Al 0 0 -4.001"]}}, "run_times": ["r²SCAN relaxation of the perfect crystal in our DFT code (1 atoms): 3 s on 8 vCPUs (AMD EPYC).", "r²SCAN relaxations from several starts, without symmetry, in our DFT code (64 atoms): 126 s on 16 vCPUs (Intel Xeon 6975P-C).", "r²SCAN search for lower electronic states in our DFT code (64 atoms): 84 s on 16 vCPUs (Intel Xeon).", "PBEsol stresses of the perfect crystal, for its volume, in our DFT code (1 atoms): 5 s on 8 vCPUs (AMD EPYC).", "PBEsol search for lower electronic states in our DFT code (64 atoms): 65 s on 16 vCPUs (Intel Xeon).", "RPBE stresses of the perfect crystal, for its volume, in our DFT code (1 atoms): 6 s on 8 vCPUs (AMD EPYC).", "RPBE search for lower electronic states in our DFT code (64 atoms): 59 s on 16 vCPUs (Intel Xeon 6975P-C).", "r²SCAN relaxation in our DFT code (216 atoms): 57 s on 16 vCPUs (Intel Xeon 6975P-C).", "r²SCAN residual resistivity in our DFT code, 3 runs (64 to 216 atoms): 31 to 313 s each on 16 vCPUs (AMD EPYC 9755, Intel Xeon 6975P-C).", "PBEsol residual resistivity in our DFT code (216 atoms): 292 s on 16 vCPUs (AMD EPYC 9755).", "RPBE residual resistivity in our DFT code (216 atoms): 265 s on 16 vCPUs (Intel Xeon 6975P-C).", "LAK stresses of the perfect crystal, for its volume, in our DFT code (1 atoms): 6 s on 8 vCPUs (AMD EPYC).", "LAK residual resistivity in our DFT code (216 atoms): 414 s on 16 vCPUs (AMD EPYC 9755).", "r²SCAN single point on the perfect supercell in our DFT code, 2 runs (64 to 216 atoms): 6 to 13 s each on 16 vCPUs (AMD EPYC).", "PBEsol single point on the perfect supercell in our DFT code (216 atoms): 13 s on 16 vCPUs (AMD EPYC).", "RPBE single point on the perfect supercell in our DFT code (216 atoms): 14 s on 16 vCPUs (AMD EPYC).", "r²SCAN stresses of the perfect crystal, for its volume, in our DFT code (1 atoms): 4 s on 8 vCPUs (AMD EPYC)."]}